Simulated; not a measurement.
{"formula": "Rh2GeSb", "space_group": "Pmc2_1", "property": "surface energy and work function", "of": {"face": "(0 1 1)", "terminations": ["Sb, with RhSb at 0.75 Å beneath it as cut", "Ge, with Rh2Ge at 0.82 Å beneath it as cut"]}, "method": {"name": "r²SCAN on a slab", "program": "dft", "known_error": "In our r²SCAN tests, work functions were 0.2 eV too low on average and up to 0.7 (37 faces of 16 crystals), and five elements' mean surface energies within 21% of measurement; compounds' are untested."}, "notes": ["The surface stress is rough: in our test on one face of a metal, it went from 0.8 to 1.9 N/m with the mesh and the thickness.", "The slab's two sides differ, so its energy and stress are their means, and any pair of numbers is in the order of the terminations.", "The slab is bare and stoichiometric. A learned potential (PET-OMat) chose its cut and starting positions, from which r²SCAN relaxed it, with its middle held. A reconstruction may have been missed, and no other thickness was tried.", "The values leave out spin–orbit coupling."], "values": {"mean_surface_energy_J_per_m2": 1.45, "work_function_eV": [4.85, 4.79], "mean_tensile_surface_stress_averaged_over_directions_N_per_m": 2.6, "outer_atoms_move_out_from_slab_middle_A": [{"Sb": 0.0}, {"Ge": -0.15}]}, "structure": {"cell": {"a": 3.705, "b": 6.448, "c": 5.701}, "sites": [["Rh", "2a", 0, 0.0697, 0], ["Rh", "2b", 0.5, 0.4627, 0.0103], ["Ge", "2a", 0, 0.3474, 0.7163], ["Sb", "2b", 0.5, 0.1655, 0.3215]], "relaxed_in": "r²SCAN", "starting_structure": "a calculated one from the Open Quantum Materials Database", "slab": {"atoms": 24, "thickness_A": 12.8, "surface_cell": {"a": 3.71, "b": 8.61, "gamma": 90.0}}}, "ground_state": {"method": "r²SCAN", "program": "dft", "energy_above_hull_meV_per_atom": 15, "magnetic_order": "none"}, "notes_on_the_results": {"notes": ["The cut breaks 9.4 Rh–Ge (2.51 to 2.96 Å), 9.4 Rh–Sb (2.60 to 2.63 Å) and 6.3 Rh–Rh (2.89 to 2.99 Å) bonds per nm², for the two new faces together.", "The remaining notes are on the crystal's structure and ground state.", "The crystal lies 15 meV per atom above another structure of this formula, one built by analogy with a form of Rh₂GeP, in space group P2_1/c."]}, "run_times": {"this_property": ["The learned potential PET-OMat, first guess at the structure, which DFT may not use (8 atoms): 9 s on 4 vCPUs (AMD EPYC).", "The learned potential PET-OMat, screening and relaxations of candidate slabs, 3 runs (at most 112 atoms): from 59 s (1 face) to 2.7 min (13 faces) on 16 vCPUs, summing to 4.7 min.", "r²SCAN relaxation in a fixed cell, 3 runs (cell with vacuum): from 23 s (16 atoms, 70 k-points, 7 steps) to 78 s (32 atoms, 35 k-points, 7 steps) on 16 vCPUs, summing to 2.5 min.", "r²SCAN single point, 6 runs: from 14 s (8 atoms, 1,650 k-points) to 99 s (32 atoms, 80 k-points, cell with vacuum) on 16 vCPUs, summing to 5.6 min.", "Together these used 3.4 vCPU-hours.", "These runs were for 3 cuts of its faces together."]}}